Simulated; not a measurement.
{"formula": "TlBiPa2O8", "space_group": "I-4", "property": "orbital make-up of the electronic states", "method": {"name": "r²SCAN, with Löwdin's projections of the states", "program": "our DFT code", "known_error": "In our tests on 61 crystals, our DFT code and VASP agreed within 0.05 eV on a centre and 1 point on a share nine times in ten, but another choice of orbitals often changes a share by 10 to 60% of itself, and typically moves a centre by 0.1 eV, or by 0.3 for an early metal's d and 0.7 for a metal's p."}, "notes": ["Our DFT code projects the states on free atoms' orbitals, made orthogonal by Löwdin's method, and our own script averages over energy, so counts and shares are approximate.", "A shell's centre is the mean energy of the middle 80% of its filled states, over all its element's atoms, and its marks are the means around their 10% and 90% points. Its count includes its share of the bonds, so a formally empty shell has one too.", "What a shell has below the lowest energy that is counted, as in the 2s bands of N, O and F, is left out, so its count can be short.", "Energies are from the valence-band top, and states are counted down to −12 eV, or −17 for Tl 6s and Bi 6s. A shell may have gaps between its marks, so its centre is a mean and needn't be a level. Weight in a distant band can pull a mark far out, and the centre too.", "In reality the 5f states of Pa are much changed by spin–orbit coupling and by correlation, which are left out, so their figures are only a rough guide.", "The shares of the highest filled and the lowest empty state are means over any states that are degenerate with them. Those within 0.3 eV can differ, since a flatter band nearby can outweigh that state.", "The rest of the states lies in shells that aren't named, such as most elements' outer s, or in no orbital, as between the atoms. Most metals' empty p shells aren't projected on, so their neighbours' counts and shares take in part of that weight.", "The d shell of Pa is wide enough to take in part of the neighbours' states, so its weight in the filled states can be too high.", "These states are calculated without spin–orbit coupling, which would split Bi 6p and Tl 6p.", "The remaining notes are on the crystal's structure and ground state.", "Few compounds of Pa have been made, so a missing competing phase is likelier than usual.", "Where empty 5f levels set the gap, that in r²SCAN can be far narrower than a hybrid functional's, and we haven't tested it against measurement."], "values": {"filled_shells": {"Tl 6s": {"electrons_per_atom": 0.8, "centre_eV": -6.07, "lower_mark_eV": -7.8, "upper_mark_eV": -3.7}, "Tl 6p": {"electrons_per_atom": 0.7, "centre_eV": -3.81, "lower_mark_eV": -5.3, "upper_mark_eV": -2.0}, "Bi 6s": {"electrons_per_atom": 1.8, "centre_eV": -7.88, "lower_mark_eV": -10.4, "upper_mark_eV": -0.8}, "Bi 6p": {"electrons_per_atom": 1.1, "centre_eV": -4.33, "lower_mark_eV": -5.3, "upper_mark_eV": -2.5}, "Pa 6d": {"electrons_per_atom": 1.5, "centre_eV": -3.99, "lower_mark_eV": -5.9, "upper_mark_eV": -2.1}, "Pa 5f": {"electrons_per_atom": 1.4, "centre_eV": -2.45, "lower_mark_eV": -4.5, "upper_mark_eV": -1.2}, "O 2p": {"electrons_per_atom": 4.7, "centre_eV": -2.81, "lower_mark_eV": -5.1, "upper_mark_eV": -1.3}}, "shares_within_0.3_eV_of_the_valence_band_top_percent": {"O 2p": 69, "Bi 6s": 19, "Pa 5f": 8, "Pa 6d": 1, "the rest": 2}, "shares_within_0.3_eV_of_the_conduction_band_bottom_percent": {"Tl 6s": 38, "Pa 5f": 31, "O 2p": 16, "Pa 6d": 5, "Bi 6p": 1, "the rest": 9}, "shares_of_the_highest_filled_state_percent": {"O 2p": 72, "Bi 6s": 19, "Pa 5f": 7, "the rest": 1}, "shares_of_the_lowest_empty_state_percent": {"Tl 6s": 40, "O 2p": 19, "Pa 5f": 19, "Pa 6d": 6, "Bi 6s": 1, "the rest": 14}}, "structure": {"cell": {"a": 5.469, "c": 10.9}, "sites": [["Tl", "2a", 0, 0, 0], ["Bi", "2c", 0, 0.5, 0.25], ["Pa", "2b", 0, 0, 0.5], ["Pa", "2d", 0, 0.5, 0.75], ["O", "8g", 0.2057, 0.2278, 0.6406], ["O", "8g", 0.2307, 0.2481, 0.8913]], "relaxed_in": "r²SCAN", "starting_structure": "a calculated one from the Alexandria database"}, "ground_state": {"method": "r²SCAN", "program": "our DFT code", "energy_above_hull_meV_per_atom": 25, "magnetic_order": "none"}, "run_times": {"this_property": ["Our DFT code, r²SCAN single point with density of states (12 atoms, 5×5×5 k-mesh, 12×12×12 k-mesh for the density of states): 43 s on 16 vCPUs (Intel Xeon)."]}}